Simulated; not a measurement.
{"formula": "SbSBr", "space_group": "Pnma", "property": "the band gap in LAK, TASK, mTASK or HLE17, semilocal stand-ins for a hybrid", "method": {"name": "a meta-GGA made for gaps, starting from the crystal as relaxed in r²SCAN+rVV10", "program": "VASP 6.6.1", "settings": {"functional": "HLE17"}, "run_in": "HLE17", "in_general": "Each meta-GGA is self-consistent on the ground state's structure and magnetic order, without spin–orbit coupling. Against measured gaps, our mean signed errors for s–p semiconductors and for insulators over 4.5 eV were: TASK +0.1 and −0.5 eV, mTASK +0.4 and +0.5, LAK −0.2 and −2.4, HLE17 −0.3 and −1.7, and r²SCAN −0.6 and −2.5. All were low for oxides with empty d shells, and TASK averaged −0.7 in oxides and fluorides. VASP gives the levels, and our own scripts find the band edges. Any check in GPAW calls Libxc through a wrapper of our own for LAK and HLE17, and makes some of its PAW files afresh.", "caveats": ["HLE17's authors scaled its exchange and correlation empirically, partly to match semiconductors' measured band gaps, and this crystal may have been among those used."]}, "structure": {"cell": {"a": 8.332, "b": 3.948, "c": 9.774}, "sites": [["Sb", "4c", 0.1199, 0.25, 0.1331], ["S", "4c", 0.339, 0.25, 0.4531], ["Br", "4c", 0.0129, 0.25, 0.6762]], "relaxed_in": "r²SCAN+rVV10", "starting_structure": "a measured one from the Crystallography Open Database"}, "values": {"band_gap_in_HLE17_in_eV": 2.23, "excess_of_the_least_direct_gap_over_the_band_gap_in_HLE17_in_eV": 0.07}, "notes_on_the_results": {"notes": ["Band gap in HLE17, by VASP, on the structure that r²SCAN+rVV10 gave: 2.23 eV, indirect, from a point near k = (0, 0.19, 0) to a point near k = (0.25, 0, 0.33). The least direct gap is 2.30 eV, at a point near k = (0.25, 0, 0.33). Here k is in the reciprocal axes of the conventional cell.", "Band gap in r²SCAN+rVV10 itself, by our DFT code in the ground state: 1.96 eV, indirect, from a point near k = (0, 0.22, 0) to a point near k = (0.25, 0, 0.33)."]}, "run_times": {"this_calculation": ["VASP, HLE17 ground state and band-edge search (12 atoms, 36 k-points): 4.0 min on 16 vCPUs (AMD EPYC)."]}}